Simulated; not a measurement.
{"material": "amorphous Zr₀.₈Y₀.₂O₁.₉ on Si", "family": "amorphous insulators on silicon, germanium and other cubic channels", "design": {"channel": "Si", "host": "Zr", "guest": "Y", "share": 0.2, "nitrogen": 0}, "what": "one cell of amorphous Zr₀.₈Y₀.₂O₁.₉", "formula": "Y6Zr24O57", "method": "Quenched from the melt with the learned potential PET-MAD, which also gave the vibrations, and relaxed with its cell in r²SCAN (our DFT code). The gap with vibrations is from one snapshot, so its difference from the gap at rest is noisy. A gap is at Γ. It passes over one filled level for every 20 anions, and up to as many empty ones that are spread over fewer than ten atoms. The optical permittivity is from r²SCAN in VASP.", "check_against_measurements": {"summary": "This method failed its check, against internal photoemission from one group on 12 channels and photoemission from seven groups on silicon. Between channels, a change in the insulator's conduction edge over the channel's valence edge was 0.68 eV off (root mean square), where 0.5 was allowed and predicting no change gives 0.70. A change of insulator was 0.69 eV off for electrons, against 0.64, and 0.87 for holes, against 0.92. Without silica, both were about twice as far off as predicting no change. Against internal photoemission, the conduction edges of insulators other than silica lay 0.5 eV too low on silicon, on average, and 0.5 eV too high on germanium. Barriers for holes were 0.7 eV too high on average, and Al₂O₃'s and HfO₂'s on silicon 0.9 to 2.3 eV too high. Nine of the alloy channels weren't compared, SiGe among them. The channel's gap, which the barrier for electrons subtracts, is unchecked, as are the density, the permittivity and the bonds.", "properties": {}}, "caveats": ["By our own rule, a cell is partly crystallised if its cations' strongest Bragg peak is over half a perfect crystal's. Glassy ones have 0.15 to 0.4 of it, and some lie between.", "The hybrid's gaps of these glasses can miss those of real films by about 2 eV either way. Silica's is 9.9 eV against a measured 8.9 (Afanas'ev and Stesmans, 2000)."], "quench_ps": 14.4, "partly_crystallised": false, "density_g_cm3": 5.414, "optical_permittivity_zz": 4.501, "gap_ev": {"r2scan": 4.149, "hse06": 5.237, "dielectric_dependent_pbe0": 5.738, "dielectric_dependent_pbe0_with_vibrations": 5.527}, "cations": {"Y": {"anions_around": 7.667, "median_bond_angstrom": 2.366}, "Zr": {"anions_around": 6.708, "median_bond_angstrom": 2.14}}, "largest_force_left_ev_angstrom": 0.03, "structure_from_learned_potential": {"lattice_angstrom": [[10.414, 0.0, 0.0], [0.0, 10.414, 0.0], [0.0, 0.0, 10.414]], "sites_fractional": [["O", 0.6274, 0.3409, 0.8622], ["Y", 0.3908, 0.7671, 0.877], ["O", 0.7222, 0.9786, 0.7925], ["O", 0.3947, 0.6205, 0.0239], ["Zr", 0.7235, 0.7479, 0.1234], ["O", 0.9685, 0.1484, 0.4869], ["O", 0.7652, 0.8421, 0.5871], ["O", 0.2813, 0.5769, 0.5432], ["Zr", 0.7129, 0.7591, 0.7555], ["O", 0.5695, 0.5963, 0.449], ["Zr", 0.9475, 0.5953, 0.2783], ["Zr", 0.2778, 0.0664, 0.9354], ["O", 0.8974, 0.1697, 0.7389], ["O", 0.6856, 0.1385, 0.9877], ["Zr", 0.8737, 0.2855, 0.3658], ["Zr", 0.8565, 0.0578, 0.9126], ["O", 0.3884, 0.8156, 0.4486], ["Y", 0.079, 0.5033, 0.582], ["O", 0.5896, 0.8643, 0.246], ["O", 0.3118, 0.1412, 0.3315], ["O", 0.2017, 0.0083, 0.762], ["O", 0.9329, 0.485, 0.7339], ["Y", 0.3057, 0.353, 0.7914], ["O", 0.7652, 0.2149, 0.2176], ["O", 0.1194, 0.7075, 0.9485], ["Zr", 0.6164, 0.4807, 0.2993], ["Zr", 0.0875, 0.1442, 0.6677], ["O", 0.7424, 0.0275, 0.4037], ["O", 0.1543, 0.2116, 0.8702], ["O", 0.2027, 0.1257, 0.107], ["O", 0.139, 0.4673, 0.8946], ["Zr", 0.2256, 0.566, 0.0869], ["Zr", 0.0934, 0.8608, 0.1118], ["O", 0.1667, 0.3156, 0.6296], ["Zr", 0.1195, 0.0823, 0.3344], ["O", 0.0389, 0.2437, 0.2526], ["O", 0.5168, 0.779, 0.6702], ["Zr", 0.9675, 0.5666, 0.9184], ["O", 0.0568, 0.6672, 0.4403], ["O", 0.2727, 0.8876, 0.017], ["O", 0.7992, 0.4447, 0.2365], ["O", 0.2668, 0.3784, 0.0816], ["O", 0.9964, 0.972, 0.233], ["Zr", 0.5652, 0.5299, 0.9548], ["O", 0.4991, 0.3316, 0.3493], ["O", 0.0246, 0.9577, 0.9435], ["O", 0.3115, 0.565, 0.2685], ["O", 0.1177, 0.6916, 0.2083], ["Zr", 0.6967, 0.0369, 0.208], ["O", 0.7831, 0.6971, 0.3133], ["Zr", 0.3527, 0.9554, 0.6247], ["Zr", 0.2411, 0.6969, 0.3796], ["O", 0.51, 0.0798, 0.1803], ["O", 0.6196, 0.729, 0.9344], ["O", 0.227, 0.8991, 0.2766], ["O", 0.6598, 0.1706, 0.6506], ["O", 0.7173, 0.3371, 0.4792], ["O", 0.9674, 0.4436, 0.4173], ["Y", 0.6271, 0.801, 0.4419], ["Zr", 0.405, 0.9715, 0.3098], ["O", 0.7825, 0.9322, 0.0701], ["O", 0.4128, 0.2091, 0.936], ["Zr", 0.8104, 0.0338, 0.5926], ["Zr", 0.0938, 0.2896, 0.0553], ["Y", 0.7514, 0.3859, 0.6941], ["Zr", 0.5204, 0.2325, 0.5191], ["O", 0.4057, 0.1563, 0.6759], ["Zr", 0.4614, 0.5853, 0.6142], ["O", 0.9148, 0.2349, 0.9893], ["O", 0.4219, 0.5459, 0.8067], ["O", 0.1971, 0.0292, 0.524], ["Zr", 0.5639, 0.1325, 0.8248], ["O", 0.7778, 0.5027, 0.9671], ["Zr", 0.0786, 0.8405, 0.7885], ["O", 0.5987, 0.6054, 0.1517], ["O", 0.9051, 0.7335, 0.8092], ["O", 0.6645, 0.5779, 0.7144], ["O", 0.4784, 0.3875, 0.6227], ["Y", 0.4022, 0.2591, 0.1743], ["Zr", 0.7473, 0.3236, 0.049], ["O", 0.2518, 0.7865, 0.7111], ["O", 0.4432, 0.9726, 0.834], ["O", 0.4905, 0.0262, 0.4824], ["O", 0.0255, 0.4774, 0.1109], ["O", 0.9777, 0.9533, 0.6687], ["O", 0.5666, 0.3826, 0.1056], ["O", 0.9062, 0.7, 0.0921]]}, "structure_after_r2scan": {"lattice_angstrom": [[10.379, -0.007, -0.024], [-0.007, 10.692, -0.143], [-0.024, -0.143, 10.048]], "sites_fractional": [["O", 0.627, 0.3335, 0.8671], ["Y", 0.3979, 0.7698, 0.8769], ["O", 0.7076, 0.9825, 0.7867], ["O", 0.3986, 0.6433, 0.0412], ["Zr", 0.7307, 0.753, 0.1301], ["O", 0.9562, 0.1498, 0.4871], ["O", 0.7613, 0.8448, 0.5812], ["O", 0.2941, 0.5593, 0.5556], ["Zr", 0.7133, 0.7574, 0.7497], ["O", 0.5536, 0.5982, 0.4386], ["Zr", 0.9559, 0.5977, 0.286], ["Zr", 0.2771, 0.0667, 0.9351], ["O", 0.8788, 0.1838, 0.7371], ["O", 0.6881, 0.1366, 0.9867], ["Zr", 0.8825, 0.2973, 0.3673], ["Zr", 0.8608, 0.0523, 0.9024], ["O", 0.3763, 0.8093, 0.4281], ["Y", 0.087, 0.5019, 0.6039], ["O", 0.5882, 0.8702, 0.2383], ["O", 0.3297, 0.1506, 0.3592], ["O", 0.1893, 0.0064, 0.7621], ["O", 0.9236, 0.4744, 0.7354], ["Y", 0.3052, 0.353, 0.7991], ["O", 0.7581, 0.222, 0.225], ["O", 0.1191, 0.7134, 0.951], ["Zr", 0.6309, 0.47, 0.3098], ["Zr", 0.0774, 0.1486, 0.67], ["O", 0.7337, 0.0264, 0.3965], ["O", 0.1473, 0.2116, 0.871], ["O", 0.2165, 0.1431, 0.1174], ["O", 0.1484, 0.4998, 0.845], ["Zr", 0.2319, 0.5644, 0.0735], ["Zr", 0.0938, 0.8548, 0.1207], ["O", 0.1605, 0.3096, 0.6262], ["Zr", 0.1206, 0.0859, 0.3332], ["O", 0.0473, 0.2509, 0.256], ["O", 0.5194, 0.7634, 0.6693], ["Zr", 0.9674, 0.568, 0.9103], ["O", 0.0747, 0.6625, 0.453], ["O", 0.2723, 0.8943, 0.0108], ["O", 0.8163, 0.4454, 0.2284], ["O", 0.2718, 0.3799, 0.0343], ["O", 0.993, 0.9776, 0.237], ["Zr", 0.5726, 0.535, 0.9687], ["O", 0.5046, 0.3328, 0.3578], ["O", 0.0257, 0.9561, 0.9567], ["O", 0.2999, 0.5159, 0.2604], ["O", 0.1386, 0.6891, 0.2152], ["Zr", 0.6935, 0.0449, 0.1984], ["O", 0.7927, 0.6975, 0.3251], ["Zr", 0.3358, 0.9496, 0.6228], ["Zr", 0.2597, 0.6572, 0.3882], ["O", 0.5051, 0.0892, 0.1795], ["O", 0.6279, 0.7296, 0.9375], ["O", 0.2253, 0.9287, 0.2619], ["O", 0.6421, 0.17, 0.6306], ["O", 0.7347, 0.3773, 0.4715], ["O", 0.9862, 0.449, 0.4157], ["Y", 0.6125, 0.7972, 0.441], ["Zr", 0.4065, 0.9719, 0.3008], ["O", 0.7825, 0.9313, 0.0631], ["O", 0.416, 0.2008, 0.9396], ["Zr", 0.7952, 0.0372, 0.5877], ["Zr", 0.0929, 0.2878, 0.061], ["Y", 0.7465, 0.3758, 0.6923], ["Zr", 0.4767, 0.2143, 0.5122], ["O", 0.3789, 0.1536, 0.675], ["Zr", 0.48, 0.5633, 0.6235], ["O", 0.9174, 0.2251, 0.9982], ["O", 0.4292, 0.5443, 0.8219], ["O", 0.1781, 0.0274, 0.5228], ["Zr", 0.5632, 0.1309, 0.8215], ["O", 0.7791, 0.5, 0.9655], ["Zr", 0.0772, 0.8408, 0.7953], ["O", 0.6131, 0.6079, 0.1613], ["O", 0.9085, 0.7276, 0.7987], ["O", 0.6718, 0.5749, 0.7096], ["O", 0.4801, 0.3737, 0.6316], ["Y", 0.3962, 0.2728, 0.178], ["Zr", 0.7493, 0.3213, 0.045], ["O", 0.2492, 0.7901, 0.7076], ["O", 0.4369, 0.9725, 0.8214], ["O", 0.4854, 0.0064, 0.4891], ["O", 0.0365, 0.4778, 0.0913], ["O", 0.9536, 0.97, 0.7075], ["O", 0.5701, 0.3882, 0.1139], ["O", 0.9161, 0.7046, 0.1]]}, "run_times": ["r²SCAN and HSE06 on the channel's crystal in our DFT code (8 atoms): 26 s on 16 vCPUs (Intel Xeon).", "melt, quench and vibrations of the glass with PET-MAD, 6 runs (87 atoms): 726 to 2,023 s each on 4 vCPUs (AMD EPYC, Intel Xeon).", "r²SCAN relaxation of the glass in our DFT code, 6 runs (87 atoms): 100 to 357 s each on 16 vCPUs (AMD EPYC, Intel Xeon).", "levels of the glass in our DFT code, once with HSE06 and twice with dielectric-dependent PBE0, 6 runs (87 atoms): 132 to 382 s each on 16 vCPUs (AMD EPYC).", "melt and quench of the insulator on the channel with PET-MAD, 10 runs (220 atoms): 819 to 1,612 s each on 16 vCPUs (AMD EPYC, Intel Xeon).", "r²SCAN relaxation of the stack in our DFT code, 10 runs (220 atoms): 90 to 190 s each on 16 vCPUs (AMD EPYC, Intel Xeon)."]}